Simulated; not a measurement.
{"formula": "Ba6AgIn5", "space_group": "Cmmm", "property": "Bader charges", "method": {"name": "r²SCAN, with Bader's analysis of the density", "program": "our DFT code", "known_error": "In our tests on over 100 crystals, our DFT code's and VASP's mean charges of an element differed by 0.01 e in the median, and by about 0.3 e at most, in perchlorates, where our DFT code's match a calculation with all the electrons."}, "notes": ["Sites are numbered by element in the order of the structure's list, and are given only where an element's atoms differ by 0.05 e or more.", "A Bader charge is not an oxidation state: in a salt it's usually smaller, and in an alloy it also counts how the atoms share the space.", "Our own script averages the atoms' charges, and gives any maximum of the density on a bond between two like atoms of a non-metal or metalloid to those atoms.", "Electrons between the atoms, as in an electride, count as an atom's unless the density has a maximum there."], "structure": {"cell": {"a": 5.926, "b": 17.963, "c": 8.57}, "sites": [["Ba", "4k", 0, 0, 0.2439], ["Ba", "8n", 0, 0.3388, 0.25], ["Ag", "2b", 0.5, 0, 0], ["In", "2c", 0.5, 0, 0.5], ["In", "4i", 0, 0.1798, 0], ["In", "4j", 0, 0.1692, 0.5]], "relaxed_in": "r²SCAN", "starting_structure": "a calculated one from the Alexandria database"}, "values": {"mean_charges_e": {"Ba": 1.12, "Ag": -1.07, "In": -1.13}, "charges_of_unlike_sites_e": {"In1": -1.24, "In2": -1.1, "In3": -1.1}, "mean_basin_volumes_Å3": {"Ba": 31.3, "Ag": 40.4, "In": 45.6}}, "ground_state": {"method": "r²SCAN", "program": "our DFT code", "energy_above_hull_meV_per_atom": 54, "magnetic_order": "none"}, "run_times": {"this_property": ["Our DFT code, r²SCAN single point with Bader charges (12 atoms, 192 k-points): 16 s on 16 vCPUs (AMD EPYC)."]}}